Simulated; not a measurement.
{"formula": "CsNpTeSe", "space_group": "R3m", "property": "band gap", "method": {"name": "HSE06, without phonons or spin–orbit coupling", "program": "dft", "known_error": "We have no test on such magnets, and in our tests on four magnetic dioxides of actinides HSE06 missed the measured gap by 0.3 eV on average."}, "notes": ["Whether the gap is direct is judged in the zone of the magnetic cell, which is 4 times as large as the crystal's primitive cell and folds its bands.", "Spin–orbit coupling, which is left out, splits a partly filled f shell, and may change this gap markedly.", "The remaining notes are on the crystal's structure and ground state.", "A partly filled 5f shell has several states in r²SCAN, and a calculation can end in one that is up to 0.1 eV per atom above the lowest, with another gap and another ranking of the magnetic orders.", "The ground state's moments on neptunium are the spins alone, without the orbital moments that spin–orbit coupling brings. The real moments on neptunium, and their order, may be quite different, or they may vanish.", "r²SCAN puts the filled 5f levels of neptunium too high and the empty ones too low, so the real gap may be much wider than r²SCAN's.", "r²SCAN+rVV10 can choose the wrong magnetic order, or give one to a crystal that really has none."], "caution": "Some of these results are doubtful; see the notes after them.", "values": {"band_gap_eV": 1.81, "gap_type": "direct", "least_direct_gap_eV": 1.81, "band_gap_with_spin_orbit_eV": null}, "structure": {"cell": {"a": 4.458, "c": 26.112}, "sites": [["Cs", "3a", 0, 0, 0], ["Np", "3a", 0, 0, 0.1596], ["Te", "3a", 0, 0, 0.5633], ["Se", "3a", 0, 0, 0.7684]], "relaxed_in": "r²SCAN+rVV10", "starting_structure": "a calculated one from the Alexandria database"}, "ground_state": {"method": "r²SCAN+rVV10", "program": "dft", "energy_above_hull_meV_per_atom": 7, "band_gap_eV": 0.94, "band_gap_with_spin_orbit_eV": 0.72, "magnetic_order": "antiferromagnetic"}, "notes_on_the_results": {"notes": ["HSE06's state is the lower of two that were found with the d or f orbitals filled differently, by 13 meV per atom.", "HSE06 with spin–orbit coupling isn't set up here for magnets. The change that the coupling makes in r²SCAN+rVV10 would leave a gap of 1.59 eV, but what it does to this partly filled shell there needn't hold in HSE06."]}, "run_times": {"this_property": ["HSE06 single point with band energies (16 atoms, 15 k-points, bands at 5 k-points, spin-polarised): 71 min on 16 vCPUs (Intel Xeon).", "HSE06 single point with band energies (16 atoms, 15 k-points, bands at 6 k-points, spin-polarised): 28 min on 32 vCPUs (Intel Xeon).", "PBEsol+U single point, with its SCF unconverged (16 atoms, 5 k-points, spin-polarised): 11 min on 4 vCPUs (Intel Xeon).", "PBEsol+U single point, 2 runs (16 atoms, 5 k-points, spin-polarised): 16 s to 5.0 min each on 4 vCPUs (Intel Xeon).", "PBEsol+U search for the lowest filling of the orbitals (16 atoms, 5 k-points, spin-polarised, light settings): 5.9 min on 4 vCPUs (Intel Xeon).", "Together these used 35 vCPU-hours."]}}